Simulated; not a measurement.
{"formula": "Sr4Ni3Bi8", "space_group": "P-4m2", "property": "orbital make-up of the electronic states", "method": {"name": "r²SCAN+rVV10, with Löwdin's projections of the states", "program": "our DFT code", "known_error": "In our tests on 61 crystals, our DFT code and VASP agreed within 0.05 eV on a centre and 1 point on a share nine times in ten, but another choice of orbitals often changes a share by 10 to 60% of itself, and typically moves a centre by 0.1 eV, or by 0.3 for an early metal's d and 0.7 for a metal's p."}, "notes": ["Our DFT code projects the states on free atoms' orbitals, made orthogonal by Löwdin's method, and our own script averages over energy, so counts and shares are approximate.", "A shell's centre is the mean energy of the middle 80% of its filled states, over all its element's atoms, and its marks are the means around their 10% and 90% points. Its count includes its share of the bonds, so a formally empty shell has one too.", "Energies are from the Fermi level, and states are counted down to −12 eV, or −17 for Bi 6s and Bi 6p. A shell may have gaps between its marks, so its centre is a mean and needn't be a level. Weight in a distant band can pull a mark far out, and the centre too.", "Densities of states are of both spins, and are converged to about 5%, except beside narrow peaks and in dips. Those at the Fermi level are averaged over about 0.1 eV, so beside a steep edge they take in its tail.", "The rest of the states lies in shells that aren't named, such as most elements' outer s, or in no orbital, as between the atoms. Most metals' empty p shells aren't projected on, so their neighbours' counts and shares take in part of that weight.", "The empty d shell of Sr is projected on for the shares, and not for the counts.", "The d shell of Sr is wide enough to take in part of the neighbours' states, so its weight at the Fermi level can be too high.", "These states are calculated without spin–orbit coupling, which would split Bi 6p."], "structure": {"cell": {"a": 4.557, "c": 20.895}, "sites": [["Sr", "2g", 0, 0.5, 0.1209], ["Sr", "2g", 0, 0.5, 0.6195], ["Ni", "1a", 0, 0, 0], ["Ni", "1b", 0.5, 0.5, 0], ["Ni", "1c", 0.5, 0.5, 0.5], ["Bi", "2e", 0, 0, 0.2487], ["Bi", "2f", 0.5, 0.5, 0.2512], ["Bi", "2g", 0, 0.5, 0.4465], ["Bi", "2g", 0, 0.5, 0.9389]], "relaxed_in": "r²SCAN+rVV10", "starting_structure": "a calculated one from the Alexandria database"}, "values": {"filled_shells": {"Ni 3d": {"electrons_per_atom": 9.0, "centre_eV": -1.73, "lower_mark_eV": -2.9, "upper_mark_eV": -0.8}, "Bi 6s": {"electrons_per_atom": 1.8, "centre_eV": -10.83, "lower_mark_eV": -11.9, "upper_mark_eV": -7.4}, "Bi 6p": {"electrons_per_atom": 3.8, "centre_eV": -2.35, "lower_mark_eV": -4.5, "upper_mark_eV": -0.5}}, "states_at_the_fermi_level_per_eV_per_atom": 0.6, "mean_states_per_eV_per_atom_in_ranges_from_the_fermi_level": {"−1.5 to 0 eV": 1.01, "−0.3 to 0 eV": 0.66, "0 to 0.3 eV": 0.59, "0 to 1.5 eV": 0.43}, "shares_at_the_fermi_level_percent": {"Bi 6p": 49, "Ni 3d": 25, "Sr 4d": 21, "Bi 6s": 1, "the rest": 4}, "states_at_the_fermi_level_per_eV_per_atom_of_its_element": {"Sr 4d": 0.48, "Ni 3d": 0.75, "Bi 6s": 0.015, "Bi 6p": 0.55}}, "ground_state": {"method": "r²SCAN+rVV10", "program": "our DFT code", "energy_above_hull_meV_per_atom": 94, "magnetic_order": "none"}, "notes_on_the_results": {"notes": ["Within 1.5 eV of the Fermi level the density of states, per eV and atom and averaged over about 0.1 eV, is highest (2.12) at −1.45 eV. It stays above half of that from −2.03 to −1.07 eV, which reaches beyond those 1.5 eV. Within 1.5 eV of the Fermi level it is lowest (0.27) at the upper end of that range."]}, "run_times": {"this_property": ["Our DFT code, r²SCAN+rVV10 single point with density of states, 2 runs (15 atoms, 192 k-points, 900-point k-mesh for the density of states): 2.4 to 3.0 min each on 16 vCPUs (Intel Xeon).", "Of these, the runs added for the analysis of the shells (methods run: r²SCAN+rVV10) used 48 vCPU-minutes.", "Of these, the runs added for the analysis of the Fermi level (methods run: r²SCAN+rVV10) used 39 vCPU-minutes.", "A calculation may also rest on runs that weren't added for it."]}}